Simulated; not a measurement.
{"formula": "NaNi2(SeO4)2(OH)·H2O", "space_group": "Cm", "property": "refractive index and optical absorption", "method": {"name": "r²SCAN+U by independent particles, moved to HSE06's gap, without excitons, local fields, phonons or spin–orbit coupling", "program": "dft", "known_error": "We have no test on magnets, and in our tests on 54 other crystals with direct gaps over 1.2 eV, it missed the refractive index measured below the gap by 3% on average."}, "notes": ["In a magnet one shift for all transitions is crude, and those within an ion's own shell, which colour many such crystals, are missing.", "The onsets share the error of HSE06's gap. In our tests on 44 magnetic insulators of 3d metals, HSE06 missed the measured gap, mostly an edge of absorption, by 0.7 eV on average, and was usually too wide.", "The remaining notes are on the crystal's structure and ground state.", "In our tests on oxides of divalent Mn or Ni, the gap in r²SCAN with a U was mostly too narrow, by up to 1.8 eV.", "r²SCAN+U can choose the wrong magnetic order, or give one to a crystal that really has none."], "structure": {"cell": {"a": 8.864, "b": 6.255, "c": 7.509, "beta": 114.67}, "sites": [["Na", "2a", -0.0011, 0, -0.0007], ["Ni", "4b", 0.248, 0.248, 0.5013], ["H", "2a", 0.1837, 0, 0.7212], ["H", "2a", 0.8109, 0, 0.2739], ["H", "2a", 0.9849, 0, 0.4896], ["Se", "2a", 0.4129, 0, 0.2082], ["Se", "2a", 0.5852, 0, 0.7924], ["O", "2a", 0.1484, 0, 0.58], ["O", "2a", 0.2664, 0, 0.9889], ["O", "2a", 0.3189, 0, 0.3624], ["O", "2a", 0.6806, 0, 0.6397], ["O", "2a", 0.7316, 0, 0.0122], ["O", "2a", 0.8471, 0, 0.4161], ["O", "4b", 0.0295, 0.2835, 0.2497], ["O", "4b", 0.4689, 0.2167, 0.7506]], "relaxed_in": "r²SCAN+U (U = 2.4 eV on Ni)", "starting_structure": "a calculated one from the Materials Project"}, "values": {"refractive_index_at_long_wavelengths": 1.76, "electronic_permittivity": 3.09, "refractive_index_at_589_nm": 1.78, "refractive_index_at_589_nm_by_polarisation": {"at 26° from c": 1.76, "along b": 1.77, "at 50° from a": 1.81}, "birefringence_at_long_wavelengths": 0.047, "birefringence_at_589_nm": 0.049, "abbe_number": 46, "onset_of_direct_absorption_at_1_per_μm_eV": 5.35, "onset_above_band_gap_eV": 0.66, "onset_of_direct_absorption_at_10_per_μm_eV": 6.15, "direct_absorption_at_589_nm_per_μm": 0, "efficiency_of_an_ideal_solar_cell_0.5_μm_thick_by_direct_absorption_percent": 0.0}, "ground_state": {"method": "r²SCAN+U", "program": "dft", "energy_above_hull_meV_per_atom": 0, "magnetic_order": "antiferromagnetic"}, "notes_on_the_results": {"notes": ["Every transition is moved up by 1.21 eV, which makes the least direct gap 4.69 eV, as in HSE06. That is also its band gap.", "The transition across r²SCAN+U's least direct gap is forbidden or nearly so: its Kane energy 2|p|²/m is under 0.01 eV. The first transition at that point whose mean Kane energy is 1 eV or more lies 1.84 eV higher.", "Direct absorption that is under 1 per μm, but can still matter in a thick piece, begins at the least direct gap of 4.69 eV.", "Some polarisation reaches 1 per μm at 5.19 eV, and at 5.60 eV all of them do, a spread of 0.41 eV. The first polarisation lies at 16° from a and the last at 11° from c, 65° apart. In between, the strongest absorption falls back to 0.64 per μm, at 5.30 eV.", "Up to 12 eV, the mean ε₂, smoothed by 0.1 eV, has peaks of 2.6 at 7.0 eV and 3.3 at 10.2 eV."]}, "run_times": {"this_property": ["HSE06 single point with band energies (36 atoms, 18 k-points, bands at 6 k-points, spin-polarised): 3.0 min on 16 vCPUs (Intel Xeon).", "r²SCAN+U single point with independent-particle optics (36 atoms, 150 k-points, 250 bands, k·p interpolation between the k-points, spin-polarised): 11 min on 16 vCPUs (Intel Xeon).", "r²SCAN+U single point with independent-particle optics (36 atoms, 150 k-points, 1 k-point for the optics, 72 empty bands, spin-polarised): 13 min on 16 vCPUs (Intel Xeon).", "Together these used 7.2 vCPU-hours."]}}